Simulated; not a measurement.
{"formula": "Ni3Ir8", "space_group": "C2/m", "property": "magnetic ground state among collinear orders", "method": {"name": "r²SCAN", "program": "dft", "known_error": "On metals of V to Ni other than oxides and halides in our tests, it told rightly whether a magnet has a net moment or is an antiferromagnet in 82 of 96, made strong magnets' net moments 14% too large on average, and gave moments to 13 of 22 that have no magnetic order. Its competing phases and elements may have used any of our builds. Put on one zero, their energies agreed within 0.13 meV per atom in nine of ten, but about one magnetic run in fifty ended in another state."}, "notes": ["The moments are spins alone, and a site's is that within a sphere whose radius is about 0.4 of its atom's shortest bond.", "A label such as Ni1 counts that element's sites, in the structure's order.", "The values with spin–orbit coupling rest on a further run, with no atom moved and the spins started along c. All the others leave it out.", "Moments that are too large can reverse the polarisation's sign, as they do in iron.", "In our tests r²SCAN made most magnetic metals' net moments too large, a few by over half. A weak moment can be several times too large, and even a large one may not be real."], "caution": "Some of these results are doubtful; see the notes after them.", "structure": {"cell": {"a": 8.424, "b": 3.747, "c": 9.607, "beta": 104.85}, "sites": [["Ni", "2a", 0, 0, 0], ["Ni", "4i", 0.0888, 0, 0.6349], ["Ir", "4i", 0.1807, 0, 0.2736], ["Ir", "4i", 0.2724, 0, 0.9072], ["Ir", "4i", 0.3632, 0, 0.5428], ["Ir", "4i", 0.4536, 0, 0.1802]], "relaxed_in": "r²SCAN", "starting_structure": "a calculated one from the Alexandria database"}, "values": {"magnetic_order": "ferromagnetic", "kind_of_order_is_decided_in_this_method": false, "net_moment_μB_per_formula_unit": 2.81, "magnetisation_T": 0.22, "site_moments_μB": {"Ni1": 0.64, "Ni2": 0.58, "Ir1": 0.11, "Ir2": 0.15, "Ir3": 0.11, "Ir4": 0.18}, "spin_polarisation_at_fermi_level_percent": -16, "with_spin_orbit": {"sizes_of_spin_moments_μB": {"Ni": 0.56, "Ir": 0.13}, "net_spin_moment_μB_per_formula_unit": 2.57}, "without_it_on_the_same_k_points": {"sizes_of_spin_moments_μB": {"Ni": 0.6, "Ir": 0.13}, "net_spin_moment_μB_per_formula_unit": 2.75}, "list_of_orders": [{"order": "parallel spins", "energy_meV_per_magnetic_atom": 0}, {"order": "spins opposed in all of the Ni2–Ni2 pairs at 2.64 Å, none of the Ni1–Ni1 pairs at 3.75 Å and none of the Ni1–Ni2 pairs at 3.77 Å", "energy_meV_per_magnetic_atom": 0.8}, {"order": "spins opposed in all of the Ni2–Ni2 pairs at 2.64 Å, none of the Ni1–Ni1 pairs at 3.75 Å and half of the Ni1–Ni2 pairs at 3.77 Å (0.3 to 0.6 μB on Ni)", "energy_meV_per_magnetic_atom": 9.4}]}, "ground_state": {"method": "r²SCAN", "program": "dft", "energy_above_hull_meV_per_atom": 17}, "notes_on_the_results": {"notes": ["By their coarse meshes of k-points, the list's energies can be several meV off.", "The polarisation is averaged over about 0.1 eV, and is negative since it favours the minority spin.", "The magnetic order is undecided, since the lowest states are too close to rank with confidence. One of them has opposed spins and no net moment, and the values are for another.", "This is the lowest state found from 15 collinear starts. The list's distances and energies, per Ni, are from rougher runs with fewer k-points, on the structure relaxed from parallel spins. With the two compared states relaxed and with the full k-points, the best other state lies 3.3 meV per Ni higher. The list leaves out further states, from +11.2 up."]}}